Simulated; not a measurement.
{"material": "amorphous SiO₂/largely crystalline HfO₂ with an oxide layer of 75% Al and 25% La", "family": "dipole layers between amorphous silica and largely crystalline hafnia", "design": {"dopant": "Al", "codopant": "La", "share": 25}, "added_cations_1e14_per_cm2": {"Al": 5.44, "La": 1.81}, "method": "Learned potentials made this structure. NEP89 quenched the two films, and PET-MAD relaxed them, and then, with every mass set to 25 u, melted the middle of the stack at 5000 K, held it at 3200 K for 4.5 ps, cooled it to 1400 K in 9 ps and then to 100 K, and relaxed it. r²SCAN at 500 eV (PAW, Γ point, dipole correction) then relaxed it for up to 12 steps, towards 0.12 eV/Å. Atoms tagged 0 stayed where the potentials put them, and those tagged 2 moved as one body. The undoped stacks' and crystalline oxides' values were calculated beforehand in the DFT code, with the same PAW files. A threshold shift is the vacuum step of a blank, which is the same stack with a layer of HfO₂, less this stack's.", "check_against_measurements": "This method missed its check: for six elements, differences between mean shifts were 0.32 V off, where 0.25 was allowed and predicting no change gives 0.44. That supports a large change's direction, and not its size. The other quantities are unchecked. Measured with Al alone, in other stacks: +40 mV for each 10¹⁴/cm² (Suarez-Segovia et al., IEEE Electron Device Letters), and +0.12 V for 0.56 nm of its oxide (Zheng et al., IEEE Transactions on Electron Devices, 2022).", "limits": "There is no silicon channel, gate metal or fixed charge, and the layer was put at the interface by hand. The potentials have no explicit long-range electrostatics. PET-MAD's energies favour large dipoles more than r²SCAN's do, so it probably exaggerates differences between layers. The slab's free faces can set its gap. The melt's height is fixed by an assumed volume for each oxide, which the added thickness mostly repeats.", "note": "This is one small glass. Its step scatters from glass to glass by 0.6 to 1.2 V, depending on the layer, so only the mean of many is a prediction. A state's shares are as the DFT code divides it among the atoms, and another division would give other shares.", "zero_of_the_shifts": "The blank only adds HfO₂ to HfO₂, which should shift nothing, yet its vacuum step lies 0.26 ± 0.05 V from that of the stack with no layer, for an unknown cause. So the zero of these shifts is unsure by about that much, and those from the blank were mostly more negative than the measured ones. This layer's mean shift is negative from the blank and positive from the stack with no layer, so the calculation doesn't show which way it moves a threshold.", "threshold_shift_of_all_cells_V": {"mean": -0.22, "standard_error": 0.081, "cells": 126, "mean_from_the_stack_with_no_layer": 0.052}, "r2SCAN": {"vacuum_step_hafnia_less_silica_eV": -0.653, "slab_gap_eV": 4.341, "highest_filled_state_shares": {"O": 0.95, "Si": 0.0, "Hf": 0.03, "Al": 0.0, "La": 0.02}, "lowest_empty_state_shares": {"O": 0.6, "Si": 0.19, "Hf": 0.15, "Al": 0.02, "La": 0.04}, "threshold_shift_V": -0.449, "largest_force_left_eV_per_angstrom": 0.034, "dopants": {"Al": {"effective_coordination_number": 4.25, "oxygen_bond_angstrom": 1.796, "share_of_its_oxygens_on_Si": 0.38, "share_of_its_oxygens_on_Hf": 0.57}, "La": {"effective_coordination_number": 5.21, "oxygen_bond_angstrom": 2.449, "share_of_its_oxygens_on_Si": 0.45, "share_of_its_oxygens_on_Hf": 0.64}}, "Si_O_Si_bridges": 41, "oxygens_on_one_Si": 13, "O_O_bonds": 0}, "structure_from_the_learned_potentials": {"cell_angstrom": [10.5, 10.5, 29.0], "elements": "O Si O Si O O Si Si O Si O Si O O O O Si O O O O Si Si O O O Si O O O O O Si O O O O Si O O O O Si O O Si Si Si O O O Si O O Si O O O O O O Si Si O O O O O Si Si Si Si O O O O O Hf O Hf O Hf O O O O Hf O O O Hf O O O Hf Hf O O O O O Hf O O O Hf O O O O O Hf Hf Hf Hf Hf Hf O O Hf O O O O Hf Hf O Hf O O Hf O Hf O O O O Hf Hf Hf O O O O O Al La Al O O La Al O O Al O O O Al O O O O Al", "tags": "11000111100000111010100001100110101010001001010000001100100111111111110012121112111122121221121111122122122212211212212221221212222211112212121111111111111111111111", "positions_angstrom": [[5.632, 3.682, 16.416], [6.59, 4.139, 10.917], [5.775, 4.204, 5.723], [0.482, 7.724, 6.366], [7.397, 4.171, 7.733], [3.0, 3.657, 10.103], [5.698, 10.227, 11.332], [8.725, 4.322, 14.913], [8.062, 4.503, 11.499], [7.151, 4.893, 6.286], [1.87, 5.605, 8.601], [2.647, 4.184, 8.612], [4.549, 8.046, 6.624], [10.038, 4.964, 7.597], [5.29, 3.546, 11.682], [5.975, 5.656, 10.826], [5.666, 7.001, 10.07], [0.224, 9.252, 5.822], [7.089, 7.894, 10.087], [6.677, 8.81, 7.737], [8.598, 1.561, 12.177], [1.114, 0.074, 6.274], [10.056, 5.0, 5.966], [2.691, 8.866, 8.527], [0.391, 0.531, 7.642], [3.201, 2.462, 12.469], [3.652, 3.767, 11.599], [0.072, 7.45, 7.942], [1.223, 1.496, 5.493], [10.066, 5.744, 10.032], [9.297, 9.444, 12.103], [8.544, 4.627, 5.462], [3.362, 9.059, 10.042], [0.797, 4.043, 5.486], [3.116, 0.17, 13.577], [3.434, 2.932, 5.777], [7.258, 10.36, 10.449], [5.918, 7.465, 7.255], [4.088, 4.281, 7.876], [10.306, 6.548, 5.484], [4.731, 1.995, 14.671], [8.363, 1.619, 7.827], [0.286, 5.98, 8.622], [0.581, 1.262, 12.94], [2.669, 10.062, 6.328], [9.953, 2.409, 12.596], [9.507, 0.617, 8.45], [7.537, 9.067, 9.082], [5.611, 6.534, 8.547], [2.092, 7.518, 6.314], [8.942, 9.605, 8.554], [4.738, 3.371, 6.68], [6.882, 2.938, 9.802], [9.721, 0.849, 10.054], [7.131, 2.637, 8.217], [1.788, 3.089, 7.739], [10.428, 3.652, 11.655], [5.706, 2.26, 7.45], [6.842, 6.506, 6.318], [9.482, 3.155, 13.982], [4.647, 10.14, 10.088], [8.814, 0.224, 11.286], [4.242, 3.245, 15.712], [7.223, 4.785, 14.664], [3.199, 2.572, 16.76], [4.225, 7.684, 10.393], [5.765, 8.942, 12.25], [2.253, 9.563, 11.09], [4.122, 1.389, 13.267], [9.602, 5.085, 11.453], [1.808, 2.898, 6.102], [3.081, 8.616, 6.962], [0.777, 0.2, 17.62], [2.087, 8.881, 23.534], [0.374, 8.411, 18.288], [5.587, 8.879, 23.53], [5.381, 7.565, 18.611], [0.538, 6.728, 19.35], [8.394, 7.998, 18.619], [3.838, 2.481, 23.096], [2.452, 7.713, 19.206], [0.522, 1.235, 19.399], [5.593, 1.68, 18.266], [3.506, 5.233, 17.746], [3.84, 3.951, 21.705], [7.34, 3.95, 21.714], [2.065, 3.893, 17.956], [2.096, 6.438, 23.479], [9.621, 8.411, 15.622], [0.337, 3.954, 21.718], [7.337, 2.477, 23.101], [2.855, 8.416, 16.327], [5.548, 10.401, 20.003], [9.087, 6.437, 23.486], [4.75, 8.59, 16.959], [9.311, 9.378, 17.296], [2.015, 10.376, 19.875], [0.423, 5.599, 17.679], [1.985, 5.229, 19.85], [2.091, 3.629, 23.526], [7.342, 1.224, 21.515], [9.537, 7.908, 13.65], [3.846, 6.479, 21.52], [0.33, 1.228, 21.52], [5.63, 9.556, 15.422], [5.59, 5.068, 22.002], [0.335, 9.199, 21.72], [7.34, 6.477, 21.524], [9.105, 5.467, 19.778], [3.836, 9.199, 21.714], [9.086, 3.628, 23.534], [8.944, 4.103, 18.192], [3.889, 6.264, 19.361], [3.839, 7.73, 23.107], [3.998, 1.044, 19.224], [0.337, 7.732, 23.114], [9.088, 5.069, 22.01], [5.589, 6.904, 15.868], [5.589, 1.185, 23.466], [7.338, 7.729, 23.11], [3.836, 1.224, 21.514], [9.223, 0.232, 19.758], [7.34, 9.196, 21.716], [5.589, 6.435, 23.48], [5.778, 8.092, 14.081], [0.336, 2.481, 23.104], [7.941, 2.661, 18.9], [5.588, 10.313, 21.997], [0.34, 6.48, 21.528], [9.086, 8.88, 23.538], [2.086, 10.316, 22.003], [5.585, 3.627, 23.527], [7.208, 6.635, 19.28], [9.621, 5.642, 15.104], [5.614, 5.341, 19.943], [1.7, 6.389, 14.771], [2.086, 1.189, 23.471], [9.086, 10.316, 22.004], [7.224, 0.858, 19.352], [2.091, 5.07, 22.004], [8.724, 3.41, 16.286], [9.084, 1.186, 23.477], [2.416, 2.373, 19.293], [7.393, 10.25, 17.69], [3.655, 10.022, 17.983], [1.668, 10.239, 12.638], [6.923, 1.453, 16.145], [3.136, 5.724, 13.855], [7.629, 7.663, 13.785], [3.795, 7.405, 13.831], [0.521, 1.674, 15.673], [1.98, 9.276, 18.321], [1.158, 3.863, 16.036], [3.11, 5.12, 12.246], [6.34, 5.295, 16.144], [9.851, 6.256, 12.516], [3.769, 4.475, 14.828], [0.129, 2.938, 18.382], [0.657, 5.522, 15.881], [7.394, 5.451, 17.622], [5.416, 0.955, 12.336], [9.111, 0.629, 16.02], [1.112, 8.914, 13.703], [2.331, 8.073, 14.69]]}, "structure_after_r2SCAN": {"cell_angstrom": [10.5, 10.5, 29.0], "elements": "O Si O Si O O Si Si O Si O Si O O O O Si O O O O Si Si O O O Si O O O O O Si O O O O Si O O O O Si O O Si Si Si O O O Si O O Si O O O O O O Si Si O O O O O Si Si Si Si O O O O O Hf O Hf O Hf O O O O Hf O O O Hf O O O Hf Hf O O O O O Hf O O O Hf O O O O O Hf Hf Hf Hf Hf Hf O O Hf O O O O Hf Hf O Hf O O Hf O Hf O O O O Hf Hf Hf O O O O O Al La Al O O La Al O O Al O O O Al O O O O Al", "tags": "11000111100000111010100001100110101010001001010000001100100111111111110012121112111122121221121111122122122212211212212221221212222211112212121111111111111111111111", "positions_angstrom": [[5.841, 3.596, 16.265], [6.629, 4.126, 10.922], [5.775, 4.204, 5.723], [0.482, 7.724, 6.366], [7.397, 4.171, 7.733], [3.01, 3.621, 10.079], [5.743, 10.195, 11.248], [8.891, 4.251, 14.777], [8.106, 4.455, 11.501], [7.151, 4.893, 6.286], [1.87, 5.605, 8.601], [2.647, 4.184, 8.612], [4.549, 8.046, 6.624], [10.038, 4.964, 7.597], [5.312, 3.545, 11.658], [6.042, 5.652, 10.83], [5.701, 6.985, 10.07], [0.224, 9.252, 5.822], [7.12, 7.87, 10.064], [6.677, 8.81, 7.737], [8.651, 1.487, 12.166], [1.114, 0.074, 6.274], [10.056, 5.0, 5.966], [2.691, 8.866, 8.527], [0.391, 0.531, 7.642], [3.229, 2.459, 12.439], [3.676, 3.759, 11.563], [0.072, 7.45, 7.942], [1.223, 1.496, 5.493], [10.034, 5.748, 10.003], [9.379, 9.369, 12.023], [8.544, 4.627, 5.462], [3.417, 9.025, 10.008], [0.797, 4.043, 5.486], [3.178, 0.179, 13.543], [3.434, 2.932, 5.777], [7.3, 10.336, 10.401], [5.918, 7.465, 7.255], [4.088, 4.281, 7.876], [10.306, 6.548, 5.484], [4.924, 1.969, 14.506], [8.363, 1.619, 7.827], [0.286, 5.98, 8.622], [0.669, 1.195, 12.782], [2.669, 10.062, 6.328], [10.044, 2.341, 12.461], [9.507, 0.617, 8.45], [7.537, 9.067, 9.082], [5.611, 6.534, 8.547], [2.092, 7.518, 6.314], [8.942, 9.605, 8.554], [4.738, 3.371, 6.68], [6.907, 2.93, 9.799], [9.758, 0.844, 10.041], [7.131, 2.637, 8.217], [1.788, 3.089, 7.739], [10.463, 3.551, 11.453], [5.706, 2.26, 7.45], [6.842, 6.506, 6.318], [9.676, 3.142, 13.828], [4.731, 10.069, 9.978], [8.879, 0.162, 11.26], [4.448, 3.208, 15.55], [7.396, 4.709, 14.491], [3.391, 2.489, 16.546], [4.248, 7.646, 10.392], [5.833, 8.935, 12.19], [2.341, 9.562, 11.054], [4.19, 1.377, 13.174], [9.654, 5.005, 11.401], [1.808, 2.898, 6.102], [3.081, 8.616, 6.962], [1.034, 0.051, 17.407], [2.366, 8.707, 23.328], [0.587, 8.293, 18.192], [5.866, 8.705, 23.324], [5.619, 7.418, 18.434], [0.824, 6.596, 19.186], [8.56, 7.911, 18.427], [4.116, 2.308, 22.89], [2.733, 7.554, 18.956], [0.802, 1.079, 19.189], [5.829, 1.596, 18.13], [3.752, 5.095, 17.528], [4.119, 3.777, 21.499], [7.618, 3.776, 21.508], [2.29, 3.774, 17.769], [2.374, 6.264, 23.272], [9.832, 8.276, 15.54], [0.615, 3.78, 21.511], [7.615, 2.303, 22.894], [2.955, 8.352, 16.266], [5.816, 10.248, 19.799], [9.365, 6.263, 23.279], [4.935, 8.466, 16.84], [9.53, 9.294, 17.191], [2.284, 10.216, 19.662], [0.671, 5.464, 17.53], [2.265, 5.069, 19.654], [2.369, 3.456, 23.32], [7.62, 1.051, 21.308], [9.702, 7.802, 13.594], [4.124, 6.305, 21.314], [0.608, 1.054, 21.313], [5.79, 9.462, 15.31], [5.868, 4.894, 21.796], [0.613, 9.026, 21.514], [7.619, 6.304, 21.317], [9.373, 5.34, 19.58], [4.114, 9.025, 21.507], [9.364, 3.454, 23.328], [9.192, 3.974, 18.011], [4.156, 6.089, 19.163], [4.117, 7.556, 22.901], [4.248, 0.914, 19.077], [0.616, 7.559, 22.908], [9.366, 4.895, 21.804], [5.771, 6.798, 15.715], [5.867, 1.011, 23.26], [7.616, 7.556, 22.904], [4.115, 1.05, 21.308], [9.485, 0.083, 19.511], [7.618, 9.023, 21.51], [5.867, 6.261, 23.274], [5.936, 8.012, 13.982], [0.614, 2.307, 22.898], [8.193, 2.558, 18.747], [5.867, 10.139, 21.791], [0.618, 6.306, 21.322], [9.364, 8.706, 23.332], [2.364, 10.142, 21.797], [5.863, 3.453, 23.321], [7.46, 6.5, 19.096], [9.762, 5.575, 15.04], [5.88, 5.174, 19.734], [1.833, 6.354, 14.66], [2.364, 1.015, 23.265], [9.364, 10.143, 21.798], [7.472, 0.746, 19.172], [2.369, 4.896, 21.798], [8.892, 3.291, 16.113], [9.362, 1.012, 23.271], [2.649, 2.236, 19.094], [7.608, 10.162, 17.502], [3.926, 9.928, 17.804], [1.755, 10.215, 12.577], [7.122, 1.349, 15.981], [3.272, 5.708, 13.775], [7.794, 7.631, 13.67], [3.922, 7.389, 13.765], [0.727, 1.587, 15.515], [2.228, 9.115, 18.055], [1.367, 3.792, 15.827], [3.143, 5.13, 12.166], [6.546, 5.203, 15.993], [9.99, 6.117, 12.493], [4.003, 4.458, 14.671], [0.365, 2.762, 18.129], [0.825, 5.434, 15.743], [7.644, 5.344, 17.432], [5.426, 0.955, 12.175], [9.323, 0.523, 15.848], [1.231, 8.876, 13.624], [2.448, 8.038, 14.615]]}, "run_times": ["melt and quench of 2 cells with the learned potential PET-MAD, 64 runs (164 atoms): 3,128 to 5,920 s each on 4 vCPUs (AMD EPYC).", "r²SCAN relaxation, 128 runs (164 atoms): 128 to 1,549 s each on 16 vCPUs (AMD EPYC, Intel Xeon).", "HSE06 single point, 4 runs (164 atoms): 584 to 747 s each on 16 vCPUs (Intel Xeon)."]}